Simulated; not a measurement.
{"formula": "K3Np2O5F2", "space_group": "I4/mmm", "property": "band gap", "method": {"name": "HSE06, without phonons or spin–orbit coupling", "program": "dft", "known_error": "We have no test on such magnets, and in our tests on four magnetic dioxides of actinides HSE06 missed the measured gap by 0.3 eV on average."}, "notes": ["The least direct gap is taken within one spin.", "Whether the gap is direct is judged in the zone of the magnetic cell, which is twice as large as the crystal's primitive cell and folds its bands.", "Spin–orbit coupling, which is left out, splits a partly filled f shell, and may change this gap markedly.", "The remaining notes are on the crystal's structure and ground state.", "A partly filled 5f shell has several states in r²SCAN, and a calculation can end in one that is up to 0.1 eV per atom above the lowest, with another gap and another ranking of the magnetic orders.", "The ground state's moments on neptunium are the spins alone, without the orbital moments that spin–orbit coupling brings. The real moments on neptunium, and their order, may be quite different, or they may vanish.", "r²SCAN puts the filled 5f levels of neptunium too high and the empty ones too low, so the real gap may be much wider than r²SCAN's, as it was by 1.5 to 2 eV in our tests of three dioxides.", "r²SCAN can choose the wrong magnetic order, or give one to a crystal that really has none."], "caution": "Some of these results are doubtful; see the notes after them.", "structure": {"cell": {"a": 4.297, "c": 22.662}, "sites": [["K", "2a", 0, 0, 0], ["K", "4e", 0, 0, 0.1872], ["Np", "4e", 0, 0, 0.4046], ["O", "2b", 0, 0, 0.5], ["O", "8g", 0, 0.5, 0.1004], ["F", "4e", 0, 0, 0.3015]], "relaxed_in": "r²SCAN", "starting_structure": "a calculated one from the Alexandria database"}, "values": {"band_gap_eV": 2.62, "gap_type": "indirect, but nearly direct", "least_direct_gap_eV": 2.63, "band_gap_with_spin_orbit_eV": null}, "ground_state": {"method": "r²SCAN", "program": "dft", "energy_above_hull_meV_per_atom": 67, "band_gap_eV": 0.8, "band_gap_with_spin_orbit_eV": 0.65, "magnetic_order": "ferromagnetic", "kind_of_order_is_decided_in_this_method": false}, "notes_on_the_results": {"notes": ["Both edges belong to the majority spin.", "HSE06's state is the lower of two that were found with the d or f orbitals filled differently, by 11 meV per atom.", "HSE06 with spin–orbit coupling isn't set up here for magnets. The change that the coupling makes in r²SCAN would leave a gap of 2.47 eV, but what it does to this partly filled shell there needn't hold in HSE06.", "The remaining notes are on the crystal's structure and ground state.", "The magnetic order is undecided, since an order that lay near or below parallel spins in rougher runs has no final run on this structure.", "The gap depends on the magnetic order: on the k-points of the final runs in r²SCAN, an order with opposed spins at +5.8 meV per Np has a gap about 0.4 eV wider than the given order's.", "A distortion to a lower symmetry strains the crystal by up to 0.3% and shifts atoms by up to 0.06 Å, which is averaged out in the structure that is given."]}, "run_times": {"this_property": ["HSE06 single point with band energies, 2 runs (24 atoms, 20 k-points, bands at 8 k-points, spin-polarised): 15 min each on 16 vCPUs (Intel Xeon).", "PBEsol+U single point, 2 runs (24 atoms, 9 k-points, spin-polarised): 64 to 78 s each on 4 vCPUs (Intel Xeon).", "PBEsol+U search for the lowest filling of the orbitals (24 atoms, 9 k-points, spin-polarised, light settings): 11 min on 4 vCPUs (Intel Xeon).", "Together these used 9.0 vCPU-hours."]}}